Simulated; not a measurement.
{"formula": "Hf5Al3N", "space_group": "P6_3/mcm", "property": "Raman spectrum", "method": {"name": "harmonic modes at Γ, from force constants by perturbation theory in r²SCAN", "program": "The DFT code, with our own scripts for the modes and their symmetries", "known_error": "In our tests on 8 metals, half of 23 measured Raman lines were met within 2.1%, but three were 13 to 15% off."}, "notes": ["The lines' areas aren't calculated.", "A negative frequency is an imaginary one.", "The k-points can move a metal's low modes far: in our tests a denser mesh raised one by half in one metal, and made a large imaginary one real in another.", "The values leave out spin–orbit coupling."], "caution": "Some of these results are doubtful; see the notes after them.", "values": {"lines_allowed_by_symmetry": 10, "strongest_line_cm-1": null, "strongest_line_percent_of_area": null, "strongest_line_efficiency_1e-9_per_cm_per_sr": null, "total_efficiency_1e-9_per_cm_per_sr": null, "lines": [{"frequency_cm-1": -28, "symmetry": "E1g", "kinetic_energy_and_motion": "Hf 85%"}, {"frequency_cm-1": 87, "symmetry": "E1g", "kinetic_energy_and_motion": "Hf 100%"}, {"frequency_cm-1": 97, "symmetry": "E2g", "kinetic_energy_and_motion": "Hf 96%"}, {"frequency_cm-1": 108, "symmetry": "E2g", "kinetic_energy_and_motion": "Hf 100%"}, {"frequency_cm-1": 133, "symmetry": "E2g", "kinetic_energy_and_motion": "Hf 97%"}, {"frequency_cm-1": 181, "symmetry": "A1g", "kinetic_energy_and_motion": "Hf 99%"}, {"frequency_cm-1": 246, "symmetry": "E1g", "kinetic_energy_and_motion": "Al 85%, Hf 15%"}, {"frequency_cm-1": 311, "symmetry": "A1g", "kinetic_energy_and_motion": "Al 99%"}, {"frequency_cm-1": 315, "symmetry": "E2g", "kinetic_energy_and_motion": "Al 94%"}, {"frequency_cm-1": 340, "symmetry": "E2g", "kinetic_energy_and_motion": "Al 99%"}], "optical_modes_by_where_symmetry_allows_them": {"Raman": "2A1g + 3E1g + 5E2g", "infrared": "3A2u + 5E1u", "neither Raman nor infrared": "3A2g + B1g + 4B1u + 2B2g + 2B2u + 4E2u"}}, "structure": {"cell": {"a": 8.053, "c": 5.651}, "sites": [["Hf", "4d", "1/3", "2/3", 0], ["Hf", "6g", 0.225, 0, 0.25], ["Al", "6g", 0.5962, 0, 0.25], ["N", "2b", 0, 0, 0]], "relaxed_in": "r²SCAN", "starting_structure": "a calculated one from the Materials Project"}, "ground_state": {"method": "r²SCAN", "program": "dft", "energy_above_hull_meV_per_atom": 50, "magnetic_order": "none"}, "notes_on_the_results": {"notes": ["In r²SCAN the crystal has no gap, so any laser would be in resonance.", "The lowest frequency is too near zero to tell whether the crystal would distort, since for such a vibration a real one under 49 cm⁻¹ can't be told from an imaginary one.", "Its harmonic spectrum, by frozen waves, has a mode of 26i cm⁻¹ at Γ, so the crystal may distort at 0 K, and all of this is for the undistorted structure."]}, "run_times": {"this_property": ["r²SCAN DFPT Γ-point phonons with their ground state (18 atoms, 324 k-points): 53 min on 16 vCPUs (AMD EPYC)."]}}